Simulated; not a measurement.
{"formula": "ZrO2", "space_group": "P2_1/c", "property": "point defect", "of": {"defect": "Ag on Zr's site"}, "method": {"name": "DD-RSH-CAM supercell at one k-point, with the atoms relaxed from where r²SCAN left them after a search in PBEsol, and corrected for its size, with r²SCAN's changes of energy in a larger supercell of 144 atoms", "program": "VASP 6.6.1, with our DFT code for the band gap and the permittivities, and pydefect 0.10.1 for the correction", "known_error": "Only four levels of V to Ni in semiconductors were checked, which were 0.5 eV from measured ones on average and up to 1.2; those tests had no larger supercell, no relaxation in the hybrid and no 4d or 5d guest. This method failed a later check on impurities of many sorts, though it would have passed without the cases in Ge. It missed 6 of 24 measured levels, and we allowed at most a fifth. With each missed one put at a band edge, it was off by 19% of the gap on average, and a guess of mid-gap by 28%. That leaves out 82 more, which it hadn't settled or hadn't been run for. Of the 17 in hosts other than Ge it missed 3, and was off by 14%, against that guess's 25%."}, "notes": ["Charges from +1 to −3 were calculated, in a supercell of 72 atoms whose images lie 9.6 Å apart. There, at one mean-value k-point, away from Γ, VASP relaxed 55 defect structures with PBEsol, and then, with r²SCAN, the best at each charge that the defect held. A relaxation stops, often at its first step in the second functional, once it is predicted to gain under 4 meV more in the first or 8 meV in the second, and that gain is counted. One that runs out of steps may have up to 50 meV left. The size correction (after Kumagai and Oba) uses a static permittivity of 17 to 23 by axis.", "Where Ag has a partly filled d or f shell, its levels are less sure, since its starting structures and spins come from semilocal functionals, and a hybrid too can misplace such a shell.", "Each charge's spin was chosen at a k-point that splits degenerate levels, and in PBEsol unless another came close there, so a higher one may be the true one. Only the nearest neighbours are listed, so longer bonds may be left out.", "The remaining notes are on the crystal's structure and ground state.", "The gap in r²SCAN is typically 20 to 30% too narrow, by our tests."], "structure": {"cell": {"a": 5.154, "b": 5.225, "c": 5.332, "beta": 99.41}, "sites": [["Zr", "4e", 0.2239, 0.0422, 0.2903], ["O", "4e", 0.0503, 0.7427, 0.5222], ["O", "4e", 0.4313, 0.1674, 0.6551]], "relaxed_in": "r²SCAN", "starting_structure": "a measured one from the Crystallography Open Database"}, "values": {"host_band_gap_eV": 6.27, "stable_charges": [1, 0, -1, -2, -3], "transition_levels": [{"charges": "+1/0", "above_valence_band_eV": 0.68, "below_conduction_band_eV": 5.6}, {"charges": "0/-1", "above_valence_band_eV": 1.51, "below_conduction_band_eV": 4.76}, {"charges": "-1/-2", "above_valence_band_eV": 2.31, "below_conduction_band_eV": 3.96}, {"charges": "-2/-3", "above_valence_band_eV": 3.24, "below_conduction_band_eV": 3.04}], "capture_of_a_carrier": {"charge_before": -3, "captures": "hole", "zero_phonon_line_eV": 3.24, "relaxation_energy_eV": 1.17, "mean_phonon_energy_meV": 59, "huang_rhys_factor": 19.6, "classical_barrier_to_nonradiative_capture_eV": 0.92, "emission_peak_if_radiative_eV": 2.07, "emission_width_at_300_K_eV": 0.69}}, "ground_state": {"method": "r²SCAN", "program": "our DFT code", "energy_above_hull_meV_per_atom": 0, "magnetic_order": "none"}, "notes_on_the_results": {"notes": ["VASP then relaxed the perfect cell and five of the defect's structures in DD-RSH-CAM, on the same lattice. The perfect cell's atoms moved by up to 0.05 Å, which gained 0.12 eV, and the defect's structures were given the same moves beforehand. The valence-band top is the perfect cell's highest level, moved by r²SCAN's step from its k-point to the true top. The gap of 6.27 eV is DD-RSH-CAM's by our DFT code on r²SCAN's structure, plus the 0.11 eV by which relaxing widened it at the cell's k-point. DD-RSH-CAM's share of exact exchange falls from 100% at short range to 21% at long range, which is the inverse of the crystal's electronic permittivity, and is half way between at 0.3 Å. Where a band edge is made of d levels whose shell isn't full, DD-RSH-CAM's gap can be far too wide: by 1 to 3 eV in the monoxides from MnO to NiO (Liu et al., 2020, J. Phys.: Condens. Matter 32, 015502). In our tests it is 0.7 eV too wide in TiO₂, whose shell is empty, and in LiCoO₂, whose cobalt has no moment, it is 6.5 eV where HSE06 gives 4.2.", "With r²SCAN, VASP also relaxed the states that are stable or nearly so in a larger supercell, of 144 atoms whose images lie 12.5 Å apart, and corrected them likewise. That changed their energies by +0.05 eV at +1, +0.05 eV at 0, +0.04 eV at −1, +0.03 eV at −2 and +0.04 eV at −3. DD-RSH-CAM wasn't run in that cell, and its energies at those charges are given the same changes.", "As the Fermi level rises through the gap, the defect's charge goes from +1 to 0, then −1, then −2, then −3. (+1/0) lies 0.68 eV above the valence-band top and 5.60 eV below the conduction-band bottom. (0/−1) lies 1.51 eV above the valence-band top and 4.76 eV below the conduction-band bottom. (−1/−2) lies 2.31 eV above the valence-band top and 3.96 eV below the conduction-band bottom. (−2/−3) lies 3.24 eV above the valence-band top and 3.04 eV below the conduction-band bottom.", "Counting from the valence-band top, the study from r²SCAN's energies, in HSE06's gap of 5.2 eV, has (+1/0) at 0.98 eV; (0/−1) at 1.10 eV; (−1/−2) at 2.26 eV; (−2/−3) at 2.94 eV. That puts (+1/0) 4.23 eV, (0/−1) 4.11 eV, (−1/−2) 2.95 eV and (−2/−3) 2.27 eV below HSE06's conduction-band bottom.", "At a charge of −3, it has 7 O at 2.27 to 2.53 Å, where Zr had 7 O at 2.05 to 2.28 Å. At a charge of −2, with one unpaired electron and 51% of the atoms' spin on one Ag, it has 4 O at 2.07 to 2.22 Å, where Zr had 7 O at 2.05 to 2.28 Å (of which 3 O are now 2.72 to 2.82 Å away), and lies 0.5 Å off the site. At a charge of −1, it has 4 O at 1.94 to 2.00 Å, where Zr had 7 O at 2.05 to 2.28 Å (of which 3 O are now 2.89 to 3.02 Å away), and lies 0.7 Å off the site. At a charge of 0, with one unpaired electron and 72% of the atoms' spin on one O, it has 5 O at 1.96 to 2.42 Å, where Zr had 7 O at 2.05 to 2.28 Å (of which 2 O are now 2.43 to 2.83 Å away), and lies 0.3 Å off the site. At a charge of +1, it has 6 O at 1.94 to 2.13 Å, where Zr had 7 O at 2.05 to 2.28 Å (of which 1 O is now 2.87 Å away), and lies 0.3 Å off the site.", "The defect's own relaxation in DD-RSH-CAM gained 0.08 eV at +1, 0.31 eV at 0, 0.05 eV at −1, 0.03 eV at −2 and 0.04 eV at −3.", "At a charge of −3 the defect can capture a hole from the valence-band top, which frees 3.24 eV. The atoms then move, by 4.9 amu^½ Å in mass-weighted distance, and give 1.17 eV to phonons, so the emission peaks at 2.07 eV. Of that relaxation, 0.32 eV is the correction for the cell's size, mostly for the ions' polarisation beyond it. The motion and its forces are only those within the cell. By the forces that set off that motion, the phonons' mean energy is 59 meV, and so the Huang–Rhys factor is 20. That makes the band 0.62 eV wide at half its height in the cold, and 0.69 eV at 300 K. The two states' parabolas cross 0.92 eV up, which is the classical barrier to capture without light. Any error in DD-RSH-CAM's gap passes into these energies. Stiff modes rule the phonons' mean energy, so the Huang–Rhys factor is a lower bound. This isn't the light of a transition within Ag's own d or f shells, which wasn't calculated. This hybrid's light wasn't checked against measurement.", "The functionals r²SCAN, HSE06 and DD-RSH-CAM agree that this defect can turn positive (a donor level) or negative (an acceptor level), and that it is stable at a charge of +1, 0, −1, −2 and −3. A level counts here however deep it is, and needn't dope the crystal. Of the levels that can be compared, (0/−1) differs most: r²SCAN, HSE06 and DD-RSH-CAM put it 21%, 15% and 24% of the way up their gaps, and differ by 9% of the gap. These results aren't independent: each hybrid starts from r²SCAN's structures and spins and tries no other charge, and r²SCAN takes HSE06's band edges.", "Across a series of dopants on Zr's site in this crystal, r²SCAN, HSE06 and DD-RSH-CAM mostly agree on the trend of the levels that all three give as values. Among 13 dopants, 30 pairs of those levels have the same charges and lie at least 5% of the gap apart in some functional, and all three put 29 of these pairs in the same order. That leaves out any level that one of them doesn't settle, on which they may agree less. On whether a dopant can turn positive, negative, both or neither anywhere in the gap, they agree for 10 of the 10 whose stable charges all three give."]}, "run_times": {"this_property": ["Our DFT code, r²SCAN DFPT permittivity and Born charges with their ground state (12 atoms, 72 k-points, further k-points of its own for the field's response): 9 s on 16 vCPUs (Intel Xeon).", "Our DFT code, RPA@r²SCAN dielectric matrix at one q-point with its ground state (12 atoms, 4 k-points, 1,272 empty bands, 150 eV screening cutoff): 15 s on 16 vCPUs (AMD EPYC).", "Our DFT code, DD-RSH-CAM single point (12 atoms, 40 k-points): 30 s on 16 vCPUs (Intel Xeon).", "Our DFT code, DD-RSH-CAM's screened stand-in single point with band energies (12 atoms, 40 k-points, bands at 5 k-points): 45 s on 16 vCPUs (AMD EPYC).", "Our DFT code, r²SCAN single point (12 atoms, 72 k-points): 8 s on 4 vCPUs (AMD EPYC).", "Our DFT code, HSE06 single point with band energies (12 atoms, 40 k-points, bands at 5 k-points): 29 s on 16 vCPUs (AMD EPYC).", "Our DFT code, r²SCAN single point with band energies (12 atoms, 126 k-points, bands at 4 k-points): 7 s on 4 vCPUs (AMD EPYC).", "Our DFT code, r²SCAN DFPT Γ-point phonons, permittivity and Born charges with their ground state (12 atoms, 72 k-points, further k-points of its own for the field's response): 28 s on 16 vCPUs (Intel Xeon).", "pydefect, finite-size charge corrections, 67 runs: 2 to 3 s each on 4 vCPUs, summing to 2.6 min.", "Its runs, timed or not, include those on the perfect crystal, and the semilocal search for the defect's structures."]}}